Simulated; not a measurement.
{"material": "β-Al₀.₂₅In₀.₂₅Ga₁.₅O₃/β-Al₀.₅In₀.₂₅Ga₁.₂₅O₃ on β-Ga₂O₃(010)", "family": "junctions of β-Ga₂O₃'s alloys", "design": {"substrate": "beta-Ga2O3", "face": "010", "first": "beta-Al0.25In0.25Ga1.5O3", "second": "beta-Al0.5In0.25Ga1.25O3"}, "junction": "β-Al₀.₂₅In₀.₂₅Ga₁.₅O₃/β-Al₀.₅In₀.₂₅Ga₁.₂₅O₃ on β-Ga₂O₃(010)", "structure": "β-gallia", "substrate": "β-Ga₂O₃", "face": "(010)", "method": {"program": "dft", "version": "0.2.0 for most permittivities and relaxations of superlattices", "settings": "PAW at 520 eV. Each layer is relaxed in r²SCAN as a strained bulk crystal. Its band edges are those of a dielectric-dependent hybrid, which is PBE0 with its share of exact exchange set once to the inverse of the layer's electronic permittivity in r²SCAN. r²SCAN adds the shifts from a finer k-mesh and from spin–orbit coupling. The potentials at the atoms of an r²SCAN superlattice line up the two layers, whose middles are held while the interfaces relax, and the barriers are the mean of its two interfaces'."}, "check_against_measurements": {"summary": "The barrier for electrons was compared with 10 measured junctions of β-(Al,Ga)₂O₃ on β-Ga₂O₃ (Bhuiyan et al., 2020, 2021 and 2023; Wakabayashi et al., 2018), each a valence offset from photoemission plus measured gaps, with up to 52% Al, which was rounded to eighths. Its mean error was 0.07 eV in a value and 0.12 eV in a change between two junctions, but nine of the ten come from one laboratory and are uncertain by 0.15 to 0.2 eV, and four are on (100), which isn't offered here since its calculated value depends by up to 0.2 eV on where the alloy's cell is cut. The barrier for holes, on which the type of alignment rests, failed its check, and the face's effect, alloys with In or more Al, other substrates and the gaps are unchecked.", "properties": {"barrier for electrons": {"bar": "met", "least_change_taken_as_resolved": "0.2 eV"}}, "failed": {"barrier for holes": "an error in a change of 0.133 eV, against a bar of 0.06 and 0.125 for predicting no change"}}, "warnings": "An alloy is one small ordered cell, the interfaces are undoped, and the atoms don't vibrate. Whether a layer could be grown, or would relax its strain, separate or take another structure, is untested.", "definitions": "The barrier for electrons is the second layer's conduction edge less the first's, and that for holes is the first's valence edge less the second's. Of the four methods, the last is the result, and the only one that the check against measurements speaks of. The substrate only sets the lattice in the plane. Strain is positive under tension, against a lattice that in an alloy is interpolated linearly between calculated ones.", "barriers_from_the_first_layer_into_the_second_eV": {"r²SCAN": {"electrons": 0.22, "holes": -0.134}, "HSE06": {"electrons": 0.203, "holes": -0.132}, "dielectric-dependent hybrid": {"electrons": 0.234, "holes": -0.079}, "that hybrid with spin–orbit coupling": {"electrons": 0.234, "holes": -0.079}}, "calculated_alignment": "between straddling and staggered, as one barrier is under 0.1 eV", "layers": [{"material": "β-Al₀.₂₅In₀.₂₅Ga₁.₅O₃", "is_an_ordered_model_of_an_alloy": true, "strains_along_the_cell_vectors_in_the_plane_percent": [-0.5, -1.02], "principal_strains_in_the_plane_percent": [-1.34, -0.37], "strain_along_the_growth_percent": 0.46, "mean_bonds_A": {"In–O": 2.131, "Ga–O": 2.003, "Al–O": 1.948, "Ga–O in tetrahedra": 1.842}, "electronic_permittivity_r2scan": 3.69, "share_of_exact_exchange": 0.271, "orbitals_of_the_edges_r2scan": {"valence": {"O 2p": 0.985, "Ga 3d": 0.011}, "conduction": {"O 2s": 0.306, "O 2p": 0.038, "In 5s": 0.12, "Ga 4s": 0.487, "Ga 4p": 0.011, "Al 3s": 0.038}}, "gap_eV": {"r²SCAN": 2.966, "HSE06": 4.083, "dielectric-dependent hybrid": 5.015, "that hybrid with spin–orbit coupling": 5.016}, "structure_before_relaxing_A": {"symbols": ["O", "O", "O", "O", "O", "O", "O", "O", "O", "O", "O", "O", "In", "Ga", "Ga", "Al", "Ga", "Ga", "Ga", "Ga"], "cell": [[5.809, 0.0, 0.0], [-2.925066, 11.899769, 0.0], [0.0, 0.0, 3.08582]], "positions": [[0.156354, 1.963462, 0.0], [2.764431, 2.05866, 0.0], [0.04208, 5.902285, 0.0], [2.841854, 5.997484, 0.0], [0.119503, 9.841109, 0.0], [2.72758, 9.936307, 0.0], [4.304387, 0.047599, 1.54291], [1.582036, 3.891225, 1.54291], [4.190113, 3.986423, 1.54291], [-1.306179, 7.913346, 1.54291], [1.301898, 8.008545, 1.54291], [-1.420453, 11.85217, 1.54291], [2.990452, 4.045922, 0.0], [-0.106518, 7.853848, 0.0], [1.356015, 1.903963, 1.54291], [1.527919, 9.995806, 1.54291], [4.354899, 1.070979, 0.0], [-1.470965, 10.82879, 0.0], [-0.008432, 4.878905, 1.54291], [2.892366, 7.020864, 1.54291]]}, "structure_after_relaxing_A": {"symbols": ["O", "O", "O", "O", "O", "O", "O", "O", "O", "O", "O", "O", "In", "Ga", "Ga", "Al", "Ga", "Ga", "Ga", "Ga"], "cell": [[5.809, 0.0, 0.0], [-2.925066, 11.899769, 0.0], [0.0, 0.0, 3.084163]], "positions": [[0.108369, 1.820526, 0.0], [2.705071, 1.898684, 0.0], [0.097661, 5.990014, 0.0], [2.887297, 6.192791, 0.0], [0.155158, 9.88106, 0.0], [2.656668, 9.942785, 0.0], [4.295977, -0.058725, 1.542082], [1.487696, 3.821811, 1.542082], [4.365185, 3.966412, 1.542082], [-1.253187, 8.006634, 1.542082], [1.317648, 8.125497, 1.542082], [-1.466552, 11.758752, 1.542082], [2.988538, 4.06399, 0.0], [-0.062183, 7.920304, 0.0], [1.283253, 1.776055, 1.542082], [1.506962, 10.015277, 1.542082], [4.30332, 0.946083, 0.0], [-1.503131, 10.758053, 0.0], [0.044103, 4.976214, 1.542082], [2.921489, 7.195474, 1.542082]]}}, {"material": "β-Al₀.₅In₀.₂₅Ga₁.₂₅O₃", "is_an_ordered_model_of_an_alloy": true, "strains_along_the_cell_vectors_in_the_plane_percent": [-0.09, -0.57], "principal_strains_in_the_plane_percent": [-0.87, 0.04], "strain_along_the_growth_percent": 0.02, "mean_bonds_A": {"In–O": 2.13, "Ga–O": 1.994, "Al–O": 1.953, "Ga–O in tetrahedra": 1.843}, "electronic_permittivity_r2scan": 3.59, "share_of_exact_exchange": 0.279, "orbitals_of_the_edges_r2scan": {"valence": {"O 2p": 0.983, "Ga 3d": 0.01}, "conduction": {"O 2s": 0.295, "O 2p": 0.065, "In 5s": 0.134, "Ga 4s": 0.417, "Ga 4p": 0.007, "Al 3s": 0.076}}, "gap_eV": {"r²SCAN": 3.052, "HSE06": 4.154, "dielectric-dependent hybrid": 5.17, "that hybrid with spin–orbit coupling": 5.172}, "structure_before_relaxing_A": {"symbols": ["O", "O", "O", "O", "O", "O", "O", "O", "O", "O", "O", "O", "In", "Ga", "Al", "Al", "Ga", "Ga", "Ga", "Ga"], "cell": [[5.809, 0.0, 0.0], [-2.925066, 11.899769, 0.0], [0.0, 0.0, 3.061664]], "positions": [[0.156354, 1.963462, 0.0], [2.764431, 2.05866, 0.0], [0.04208, 5.902285, 0.0], [2.841854, 5.997484, 0.0], [0.119503, 9.841109, 0.0], [2.72758, 9.936307, 0.0], [4.304387, 0.047599, 1.530832], [1.582036, 3.891225, 1.530832], [4.190113, 3.986423, 1.530832], [-1.306179, 7.913346, 1.530832], [1.301898, 8.008545, 1.530832], [-1.420453, 11.85217, 1.530832], [2.990452, 4.045922, 0.0], [-0.106518, 7.853848, 0.0], [1.356015, 1.903963, 1.530832], [1.527919, 9.995806, 1.530832], [4.354899, 1.070979, 0.0], [-1.470965, 10.82879, 0.0], [-0.008432, 4.878905, 1.530832], [2.892366, 7.020864, 1.530832]]}, "structure_after_relaxing_A": {"symbols": ["O", "O", "O", "O", "O", "O", "O", "O", "O", "O", "O", "O", "In", "Ga", "Al", "Al", "Ga", "Ga", "Ga", "Ga"], "cell": [[5.809, 0.0, 0.0], [-2.925066, 11.899769, 0.0], [0.0, 0.0, 3.05456]], "positions": [[0.168385, 1.797324, 0.0], [2.676492, 1.885852, -0.0], [0.101921, 5.971237, 0.0], [2.877726, 6.171885, 0.0], [0.150433, 9.895926, 0.0], [2.669396, 9.965384, -0.0], [4.296772, -0.034279, 1.52728], [1.455451, 3.747541, 1.52728], [4.353559, 3.930125, 1.52728], [-1.253435, 7.993791, 1.52728], [1.32142, 8.135084, 1.52728], [-1.465268, 11.826203, 1.52728], [2.962208, 4.046652, -0.0], [-0.058073, 7.921743, 0.0], [1.294874, 1.770727, 1.52728], [1.508386, 10.041201, 1.52728], [4.322955, 0.992035, -0.0], [-1.496774, 10.805532, -0.0], [0.034747, 4.939457, 1.52728], [2.918167, 7.19427, 1.52728]]}}], "superlattice": {"thicknesses_A": {"β-Al₀.₂₅In₀.₂₅Ga₁.₅O₃": 10.8, "β-Al₀.₅In₀.₂₅Ga₁.₂₅O₃": 10.7}, "atoms_held": [2, 5, 9, 12, 16, 19, 22, 25, 29, 32, 36, 39, 44, 47, 50, 53, 58, 61, 64, 67, 71, 74, 78, 81, 85, 88, 93, 96, 100, 103, 107, 110, 113, 116, 121, 124, 127, 130, 135, 138], "structure_before_relaxing_A": {"symbols": ["O", "O", "O", "O", "O", "O", "O", "O", "O", "O", "O", "O", "O", "O", "O", "O", "O", "O", "O", "O", "O", "O", "O", "O", "O", "O", "O", "O", "O", "O", "O", "O", "O", "O", "O", "O", "O", "O", "O", "O", "O", "O", "In", "In", "In", "In", "Ga", "Ga", "Ga", "Ga", "Ga", "Ga", "Al", "Al", "Al", "Al", "Ga", "Ga", "Ga", "Ga", "Ga", "Ga", "Ga", "Ga", "Ga", "Ga", "Ga", "Ga", "Ga", "Ga", "O", "O", "O", "O", "O", "O", "O", "O", "O", "O", "O", "O", "O", "O", "O", "O", "O", "O", "O", "O", "O", "O", "O", "O", "O", "O", "O", "O", "O", "O", "O", "O", "O", "O", "O", "O", "O", "O", "O", "O", "O", "O", "In", "In", "In", "Ga", "Ga", "Ga", "Ga", "Al", "Al", "Al", "Al", "Al", "Al", "Al", "Ga", "Ga", "Ga", "Ga", "Ga", "Ga", "Ga", "Ga", "Ga", "Ga", "Ga", "Ga", "Ga", "Ga"], "cell": [[5.809, 0.0, 0.0], [-2.925066, 11.899769, 0.0], [0.0, 0.0, 21.485531]], "positions": [[0.108369, 1.820526, -0.0], [0.108369, 1.820526, 3.084163], [0.108369, 1.820526, 6.168326], [0.108369, 1.820526, 9.252489], [2.705071, 1.898684, 3.084163], [2.705071, 1.898684, 6.168326], [2.705071, 1.898684, 9.252489], [0.097661, 5.990014, -0.0], [0.097661, 5.990014, 3.084163], [0.097661, 5.990014, 6.168326], [0.097661, 5.990014, 9.252489], [2.887297, 6.192791, 3.084163], [2.887297, 6.192791, 6.168326], [2.887297, 6.192791, 9.252489], [0.155158, 9.88106, -0.0], [0.155158, 9.88106, 3.084163], [0.155158, 9.88106, 6.168326], [0.155158, 9.88106, 9.252489], [2.656668, 9.942785, 3.084163], [2.656668, 9.942785, 6.168326], [2.656668, 9.942785, 9.252489], [1.370911, 11.841044, 1.542082], [1.370911, 11.841044, 4.626245], [1.370911, 11.841044, 7.710408], [1.487696, 3.821811, 1.542082], [1.487696, 3.821811, 4.626245], [1.487696, 3.821811, 7.710408], [1.487696, 3.821811, 10.794571], [4.365185, 3.966412, 1.542082], [4.365185, 3.966412, 4.626245], [4.365185, 3.966412, 7.710408], [-1.253187, 8.006634, 1.542082], [-1.253187, 8.006634, 4.626245], [-1.253187, 8.006634, 7.710408], [-1.253187, 8.006634, 10.794571], [1.317648, 8.125497, 1.542082], [1.317648, 8.125497, 4.626245], [1.317648, 8.125497, 7.710408], [-1.466552, 11.758752, 1.542082], [-1.466552, 11.758752, 4.626245], [-1.466552, 11.758752, 7.710408], [-1.466552, 11.758752, 10.794571], [2.988538, 4.06399, -0.0], [2.988538, 4.06399, 3.084163], [2.988538, 4.06399, 6.168326], [2.988538, 4.06399, 9.252489], [-0.062183, 7.920304, 3.084163], [-0.062183, 7.920304, 6.168326], [-0.062183, 7.920304, 9.252489], [1.283253, 1.776055, 1.542082], [1.283253, 1.776055, 4.626245], [1.283253, 1.776055, 7.710408], [1.506962, 10.015277, 1.542082], [1.506962, 10.015277, 4.626245], [1.506962, 10.015277, 7.710408], [1.506962, 10.015277, 10.794571], [4.30332, 0.946083, -0.0], [4.30332, 0.946083, 3.084163], [4.30332, 0.946083, 6.168326], [4.30332, 0.946083, 9.252489], [-1.503131, 10.758053, 3.084163], [-1.503131, 10.758053, 6.168326], [-1.503131, 10.758053, 9.252489], [0.044103, 4.976214, 1.542082], [0.044103, 4.976214, 4.626245], [0.044103, 4.976214, 7.710408], [2.921489, 7.195474, 1.542082], [2.921489, 7.195474, 4.626245], [2.921489, 7.195474, 7.710408], [2.921489, 7.195474, 10.794571], [0.168385, 1.797324, 12.32185], [0.168385, 1.797324, 15.37641], [0.168385, 1.797324, 18.43097], [2.676492, 1.885852, 12.32185], [2.676492, 1.885852, 15.37641], [2.676492, 1.885852, 18.43097], [2.676492, 1.885852, 0.0], [0.101921, 5.971237, 12.32185], [0.101921, 5.971237, 15.37641], [0.101921, 5.971237, 18.43097], [2.877726, 6.171885, 12.32185], [2.877726, 6.171885, 15.37641], [2.877726, 6.171885, 18.43097], [2.877726, 6.171885, 0.0], [0.150433, 9.895926, 12.32185], [0.150433, 9.895926, 15.37641], [0.150433, 9.895926, 18.43097], [2.669396, 9.965384, 12.32185], [2.669396, 9.965384, 15.37641], [2.669396, 9.965384, 18.43097], [2.669396, 9.965384, 0.0], [1.371706, 11.86549, 10.79457], [1.371706, 11.86549, 13.849131], [1.371706, 11.86549, 16.90369], [1.371706, 11.86549, 19.95825], [1.455451, 3.747541, 13.849131], [1.455451, 3.747541, 16.90369], [1.455451, 3.747541, 19.95825], [4.353559, 3.930125, 10.79457], [4.353559, 3.930125, 13.849131], [4.353559, 3.930125, 16.90369], [4.353559, 3.930125, 19.95825], [-1.253435, 7.993791, 13.849131], [-1.253435, 7.993791, 16.90369], [-1.253435, 7.993791, 19.95825], [1.32142, 8.135084, 10.79457], [1.32142, 8.135084, 13.849131], [1.32142, 8.135084, 16.90369], [1.32142, 8.135084, 19.95825], [-1.465268, 11.826203, 13.849131], [-1.465268, 11.826203, 16.90369], [-1.465268, 11.826203, 19.95825], [2.962208, 4.046652, 12.32185], [2.962208, 4.046652, 15.37641], [2.962208, 4.046652, 18.43097], [-0.058073, 7.921743, 12.32185], [-0.058073, 7.921743, 15.37641], [-0.058073, 7.921743, 18.43097], [-0.058073, 7.921743, 0.0], [1.294874, 1.770727, 10.79457], [1.294874, 1.770727, 13.849131], [1.294874, 1.770727, 16.90369], [1.294874, 1.770727, 19.95825], [1.508386, 10.041201, 13.849131], [1.508386, 10.041201, 16.90369], [1.508386, 10.041201, 19.95825], [4.322955, 0.992035, 12.32185], [4.322955, 0.992035, 15.37641], [4.322955, 0.992035, 18.43097], [-1.496774, 10.805532, 12.32185], [-1.496774, 10.805532, 15.37641], [-1.496774, 10.805532, 18.43097], [-1.496774, 10.805532, 0.0], [0.034747, 4.939457, 10.79457], [0.034747, 4.939457, 13.849131], [0.034747, 4.939457, 16.90369], [0.034747, 4.939457, 19.95825], [2.918167, 7.19427, 13.849131], [2.918167, 7.19427, 16.90369], [2.918167, 7.19427, 19.95825]]}, "structure_after_relaxing_A": {"symbols": ["O", "O", "O", "O", "O", "O", "O", "O", "O", "O", "O", "O", "O", "O", "O", "O", "O", "O", "O", "O", "O", "O", "O", "O", "O", "O", "O", "O", "O", "O", "O", "O", "O", "O", "O", "O", "O", "O", "O", "O", "O", "O", "In", "In", "In", "In", "Ga", "Ga", "Ga", "Ga", "Ga", "Ga", "Al", "Al", "Al", "Al", "Ga", "Ga", "Ga", "Ga", "Ga", "Ga", "Ga", "Ga", "Ga", "Ga", "Ga", "Ga", "Ga", "Ga", "O", "O", "O", "O", "O", "O", "O", "O", "O", "O", "O", "O", "O", "O", "O", "O", "O", "O", "O", "O", "O", "O", "O", "O", "O", "O", "O", "O", "O", "O", "O", "O", "O", "O", "O", "O", "O", "O", "O", "O", "O", "O", "In", "In", "In", "Ga", "Ga", "Ga", "Ga", "Al", "Al", "Al", "Al", "Al", "Al", "Al", "Ga", "Ga", "Ga", "Ga", "Ga", "Ga", "Ga", "Ga", "Ga", "Ga", "Ga", "Ga", "Ga", "Ga"], "cell": [[5.809, 0.0, 0.0], [-2.925066, 11.899769, 0.0], [0.0, 0.0, 21.485531]], "positions": [[0.138541, 1.807651, -0.057293], [0.106753, 1.822853, 3.079898], [0.108369, 1.820526, 6.168326], [0.142488, 1.804055, 9.312928], [2.702171, 1.89874, 3.081439], [2.705071, 1.898684, 6.168326], [2.693419, 1.890103, 9.306602], [0.099, 5.981007, 0.00723], [0.095263, 5.989546, 3.084898], [0.097661, 5.990014, 6.168326], [0.101704, 5.980404, 9.250689], [2.884457, 6.187063, 3.088313], [2.887297, 6.192791, 6.168326], [2.883207, 6.18102, 9.243429], [0.152499, 9.889016, 0.006526], [0.154809, 9.884907, 3.082841], [0.155158, 9.88106, 6.168326], [0.153726, 9.888892, 9.251714], [2.655302, 9.947576, 3.082472], [2.656668, 9.942785, 6.168326], [2.664853, 9.954993, 9.253189], [1.374786, 11.857784, 1.535281], [1.370911, 11.841044, 4.626245], [1.377275, 11.855889, 7.719782], [1.479324, 3.813077, 1.545552], [1.487696, 3.821811, 4.626245], [1.481463, 3.81264, 7.708757], [1.464221, 3.755323, 10.784741], [4.363417, 3.948044, 1.542116], [4.365185, 3.966412, 4.626245], [4.364351, 3.95156, 7.713142], [-1.253926, 8.001088, 1.548263], [-1.253187, 8.006634, 4.626245], [-1.251154, 8.000265, 7.708952], [-1.251876, 7.996958, 10.781099], [1.318457, 8.130163, 1.54327], [1.317648, 8.125497, 4.626245], [1.319718, 8.130339, 7.713907], [-1.464848, 11.768323, 1.545904], [-1.466552, 11.758752, 4.626245], [-1.463477, 11.765495, 7.706853], [-1.464735, 11.816722, 10.784716], [2.974428, 4.054046, 0.0086], [2.986583, 4.057231, 3.085883], [2.988538, 4.06399, 6.168326], [2.97619, 4.051822, 9.2491], [-0.061714, 7.923359, 3.085325], [-0.062183, 7.920304, 6.168326], [-0.059013, 7.921381, 9.247636], [1.267687, 1.776954, 1.524043], [1.283253, 1.776055, 4.626245], [1.270664, 1.775351, 7.727843], [1.507339, 10.027616, 1.539384], [1.506962, 10.015277, 4.626245], [1.509272, 10.025676, 7.716408], [1.5102, 10.028639, 10.790128], [4.31196, 0.969586, -0.006592], [4.300547, 0.949397, 3.085334], [4.30332, 0.946083, 6.168326], [4.315051, 0.966834, 9.26423], [-1.503883, 10.762345, 3.083186], [-1.503131, 10.758053, 6.168326], [-1.498404, 10.784678, 9.261467], [0.035587, 4.970743, 1.54826], [0.044103, 4.976214, 4.626245], [0.038179, 4.972211, 7.707686], [2.918916, 7.194546, 1.550635], [2.921489, 7.195474, 4.626245], [2.920663, 7.196067, 7.708689], [2.921217, 7.192158, 10.778893], [0.171786, 1.793244, 12.324106], [0.168385, 1.797324, 15.37641], [0.169034, 1.79596, 18.425296], [2.680443, 1.884109, 12.31915], [2.676492, 1.885852, 15.37641], [2.677229, 1.885685, 18.428682], [2.690209, 1.892053, -0.050418], [0.105345, 5.971816, 12.315153], [0.101921, 5.971237, 15.37641], [0.103916, 5.972172, 18.431496], [2.880429, 6.176644, 12.31264], [2.877726, 6.171885, 15.37641], [2.880569, 6.177372, 18.435113], [2.881847, 6.181549, 0.015182], [0.151019, 9.89052, 12.318044], [0.150433, 9.895926, 15.37641], [0.150447, 9.891947, 18.430103], [2.671226, 9.9599, 12.319028], [2.669396, 9.965384, 15.37641], [2.670505, 9.960341, 18.429328], [2.663013, 9.954704, 0.004537], [1.37122, 11.848993, 10.794761], [1.372844, 11.863641, 13.848179], [1.371706, 11.86549, 16.90369], [1.36852, 11.849708, 19.951079], [1.457837, 3.748304, 13.844898], [1.455451, 3.747541, 16.90369], [1.462066, 3.756786, 19.960378], [4.355359, 3.951419, 10.78613], [4.353058, 3.934212, 13.846501], [4.353559, 3.930125, 16.90369], [4.354532, 3.948555, 19.958745], [-1.252025, 7.990908, 13.845921], [-1.253435, 7.993791, 16.90369], [-1.253321, 7.999036, 19.964639], [1.32177, 8.129916, 10.785774], [1.321837, 8.133693, 13.848172], [1.32142, 8.135084, 16.90369], [1.320238, 8.130497, 19.960032], [-1.463568, 11.824061, 13.846412], [-1.465268, 11.826203, 16.90369], [-1.466586, 11.81784, 19.960949], [2.96605, 4.050549, 12.314507], [2.962208, 4.046652, 15.37641], [2.963777, 4.052927, 18.432764], [-0.058699, 7.918419, 12.315001], [-0.058073, 7.921743, 15.37641], [-0.05887, 7.91876, 18.432615], [-0.060379, 7.921334, 0.011401], [1.308107, 1.768653, 10.807585], [1.295944, 1.770409, 13.851191], [1.294874, 1.770727, 16.90369], [1.306214, 1.770284, 19.938815], [1.509288, 10.037874, 13.848067], [1.508386, 10.041201, 16.90369], [1.507899, 10.029134, 19.955576], [4.326739, 0.985762, 12.317763], [4.322955, 0.992035, 15.37641], [4.324274, 0.989332, 18.431717], [-1.495578, 10.801461, 12.318689], [-1.496774, 10.805532, 15.37641], [-1.496435, 10.801206, 18.429461], [-1.500092, 10.782991, -0.00448], [0.044326, 4.946439, 10.780516], [0.03627, 4.941762, 13.845001], [0.034747, 4.939457, 16.90369], [0.041769, 4.946055, 19.964543], [2.918454, 7.192509, 13.844948], [2.918167, 7.19427, 16.90369], [2.920081, 7.194582, 19.967262]]}}, "run_times": ["r²SCAN relaxation of a strained layer in the DFT code (20 atoms): 48 s on 16 vCPUs (AMD EPYC).", "r²SCAN bands and permittivity of a strained layer in the DFT code (20 atoms): 122 s on 16 vCPUs (AMD EPYC).", "r²SCAN, HSE06, dielectric-dependent hybrid and spin–orbit levels of a strained layer in the DFT code (20 atoms): 103 s on 16 vCPUs (AMD EPYC).", "r²SCAN relaxation of a strained layer in the DFT code (20 atoms): 96 s on 16 vCPUs (Intel Xeon).", "r²SCAN bands and permittivity of a strained layer in the DFT code (20 atoms): 376 s on 16 vCPUs (AMD EPYC).", "r²SCAN, HSE06, dielectric-dependent hybrid and spin–orbit levels of a strained layer in the DFT code (20 atoms): 109 s on 16 vCPUs (AMD EPYC).", "r²SCAN relaxation of the superlattice (140 atoms): 97 s on 16 vCPUs (AMD EPYC)."]}